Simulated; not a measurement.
{"formula": "BaSrAuP", "space_group": "F-43m", "property": "spin–orbit splittings at the band edges", "method": {"name": "r²SCAN with spin–orbit coupling", "program": "dft", "known_error": "In our tests on 11 semiconductors with no atom heavier than tellurium, r²SCAN's split-off energies were typically 5% under the measured ones (in Carrier and Wei, arXiv:cond-mat/0403409), while its gaps are usually too narrow, and its spin splittings have had only one test against measurement (Sakano et al., arXiv:1205.3005)."}, "notes": ["The bands, and so the gap, were made self-consistent with spin–orbit coupling, with no atom moved.", "Coordinates of k are in the reciprocal axes of the conventional cell."], "caution": "The crystal's structure or ground state is in some doubt; see the notes after the results.", "structure": {"cell": {"a": 7.657}, "sites": [["Ba", "4a", 0, 0, 0], ["Sr", "4b", 0.5, 0.5, 0.5], ["Au", "4c", 0.25, 0.25, 0.25], ["P", "4d", 0.75, 0.75, 0.75]], "relaxed_in": "r²SCAN+rVV10", "starting_structure": "a calculated one from the Alexandria database"}, "values": {"r²SCAN_gap_without_the_coupling_eV": 0.86, "r²SCAN_gap_with_the_coupling_eV": 0.8, "valence_top_at": "L", "conduction_bottom_at": "near k = (0.45, 0.01, 0)", "valence_spin_splitting_meV": 0, "valence_spin_splitting_coefficient_α_eV_Å": "under 0.05", "conduction_spin_splitting_meV": 1}, "ground_state": {"method": "r²SCAN+rVV10", "program": "dft", "energy_above_hull_meV_per_atom": 67, "magnetic_order": "none"}, "notes_on_the_results": {"notes": ["Without the coupling, neither edge is a threefold level that lies clear of the other bands, so no split-off energy is given.", "Spins at the valence edge: the band's two branches lie within 1 meV of each other. Near L they have no splitting that is linear in k, or one with a coefficient under 0.05 eV Å. The fit gives about 0.030, which is too small to be resolved here.", "Spins at the conduction edge: the band's two branches lie 1.0 meV apart. The edge is a valley away from the k-points at which time reversal makes them meet, so it has no linear coefficient. Of such points the band comes nearest to the edge at L, 298 meV higher, near which its branches part by 2αk, with α of 0.46 eV Å across [1 1 1] and next to nothing along it.", "The remaining notes are on the crystal's structure and ground state.", "At its size, the gap in r²SCAN+rVV10 is typically 20 to 40% too narrow, by our tests, and can be under half the real one."]}, "run_times": {"this_property": ["r²SCAN single point, 2 runs (4 atoms): 5 s (5×5×5 k-mesh) and 7 s (7×7×7 k-mesh) on 4 vCPUs (AMD EPYC).", "r²SCAN single point with band energies, 4 runs (4 atoms, 5×5×5 k-mesh): from 6 s (bands at 31 k-points) to 7 s (bands at 21 k-points) on 4 vCPUs (AMD EPYC), summing to 25 s.", "r²SCAN+SOC single point with band energies (4 atoms, 5×5×5 k-mesh, with a search for the band edges over many further k-points): 12 s on 16 vCPUs (AMD EPYC).", "Together these used 5.7 vCPU-minutes."]}}